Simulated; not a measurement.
{"formula": "Ag2CO2Br2", "space_group": "C2/m", "property": "effective masses", "method": {"name": "r²SCAN+rVV10 without spin–orbit coupling or phonons, as the bare bands' conductivity masses, averaged over each edge's carriers at 300 K", "program": "The DFT code and BoltzTraP2 26.3.1", "known_error": "In our tests against HSE06 with spin–orbit coupling, r²SCAN's mean masses were 8% off for the electrons of 12 semiconductors and 13% off for the holes of nine, which were mostly too light."}, "notes": ["The layers lie in the ab plane.", "A carrier's mass is the harmonic mean over directions.", "The distance to the next band is the least at one k-point, among the states within 0.1 eV of the edge.", "Values are capped at 50 mₑ. A heavier mass is only rough, and the interpolation's noise can make it far too light.", "The remaining notes are on the crystal's structure and ground state.", "r²SCAN+rVV10 puts Cu's and Ag's filled d levels too high, so such a compound's gap is typically 0.8 to 1.5 eV too narrow, and can close."], "caution": "The crystal's structure or ground state is in some doubt; see the notes after the results.", "structure": {"cell": {"a": 7.891, "b": 4.152, "c": 9.484, "beta": 99.16}, "sites": [["Ag", "4i", 0.3252, 0, 0.4069], ["C", "2a", 0, 0, 0], ["O", "4i", 0.1245, 0, 0.9492], ["Br", "4i", 0.3801, 0, 0.7032]], "relaxed_in": "r²SCAN+rVV10", "starting_structure": "a calculated one from the Alexandria database"}, "values": {"electron_mass_mₑ": 0.5, "electron_masses_by_direction_mₑ": {"at 2° from the normal to the ab plane": 0.68, "across that direction": 0.44}, "electron_mass_within_layers_mₑ": 0.44, "electron_density_of_states_mass_mₑ": 0.49, "effective_density_of_conduction_states_at_300_K_per_cm3": 8.7e+18, "conduction_bottom_at": "Γ", "distance_to_the_next_conduction_band_eV": 1.8, "hole_mass_mₑ": 2.7, "hole_masses_by_direction_mₑ": {"along a": 1.3, "along b": 3.3, "normal to the ab plane": "over 50"}, "hole_mass_within_layers_mₑ": 1.9, "hole_density_of_states_mass_mₑ": 5.3, "effective_density_of_valence_states_at_300_K_per_cm3": 3.1e+20, "valence_top_at": "Γ", "distance_to_the_next_valence_band_eV": 0.0}, "ground_state": {"method": "r²SCAN+rVV10", "program": "dft", "energy_above_hull_meV_per_atom": 70, "magnetic_order": "none"}, "notes_on_the_results": {"notes": ["Holes, whose edge lies at Γ: 1.28 mₑ along a, 3.32 along b and 51 normal to the ab plane, with a harmonic mean of 2.73. Within the layers the mass runs from 1.28 mₑ along a to 3.32 along b, with a harmonic mean of 1.85. Their density-of-states mass, with all bands and valleys, is 5.30 mₑ. At the edge's own wavevector, the next band lies 0.02 eV lower. Among the states within 0.1 eV of the edge, that vertical distance falls to zero.", "The remaining notes are on the crystal's structure and ground state.", "The crystal's relaxation moved far from the starting structure."]}, "run_times": {"this_property": ["r²SCAN+rVV10 single point with band energies, 2 runs (7 atoms, 72 k-points): 7 s (bands at 1 k-point) and 12 s (bands at 112 k-points) on 4 vCPUs (Intel Xeon).", "r²SCAN+rVV10 single point with band energies, 4 runs (7 atoms, 72 k-points): from 8 s (bands at 260 k-points) to 11 s (bands at 320 k-points) on 16 vCPUs (Intel Xeon), summing to 35 s.", "BoltzTraP2, band interpolation and Boltzmann transport (7 atoms, 6 bands, 600 irreducible k-points): 8 s on 4 vCPUs (Intel Xeon).", "Together these used 11 vCPU-minutes."]}}